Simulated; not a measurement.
{"formula": "Ba4Si23", "space_group": "Pm-3n", "property": "surface energy and work function", "of": {"face": "(1 1 0)", "terminations": ["BaSi2 (out of BaSi4), with 2 Si at 0.89 Å beneath it as cut", "2 Si (out of BaSi4), with 2 Si at 0.89 Å beneath it as cut"]}, "method": {"name": "r²SCAN on a slab", "program": "dft", "known_error": "In our r²SCAN tests, work functions were 0.2 eV too low on average and up to 0.7 (37 faces of 16 crystals), and five elements' mean surface energies within 21% of measurement; compounds' are untested."}, "notes": ["The surface stress is rough: in our test on one face of a metal, it went from 0.8 to 1.9 N/m with the mesh and the thickness.", "The cut shares one plane's atoms unevenly between the two sides, and a face that ends in a whole plane can have very different values.", "The cut breaks 34.3 Ba–Si (3.32 to 3.97 Å) and 7.9 Si–Si (2.39 to 2.51 Å) bonds per nm², for the two new faces together.", "The slab's two sides differ, so its energy and stress are their means, and any pair of numbers is in the order of the terminations.", "The slab is bare and stoichiometric. A learned potential (PET-OMat) chose its cut and starting positions, from which r²SCAN relaxed it, with its middle held. A reconstruction may have been missed, and no other thickness was tried.", "The remaining notes are on the crystal's structure and ground state.", "The measured crystal that matches it was made under high pressure, and may be only metastable at normal pressure."], "values": {"mean_surface_energy_J_per_m2": 0.51, "work_function_eV": [2.94, 4.02], "mean_tensile_surface_stress_averaged_over_directions_N_per_m": 0.9, "outer_atoms_move_out_from_slab_middle_A": [{"Si": 0.02, "Ba": 0.2}, {"Si": -0.36}]}, "structure": {"cell": {"a": 10.354}, "sites": [["Ba", "2a", 0, 0, 0], ["Ba", "6c", 0.25, 0, 0.5], ["Si", "6d", 0.25, 0.5, 0], ["Si", "16i", 0.1854, 0.1854, 0.1854], ["Si", "24k", 0, 0.1211, 0.3065]], "relaxed_in": "r²SCAN", "starting_structure": "a measured one from the Crystallography Open Database", "slab": {"atoms": 108, "thickness_A": 14.6, "surface_cell": {"a": 10.35, "b": 14.64, "gamma": 90.0}}}, "ground_state": {"method": "r²SCAN", "program": "dft", "energy_above_hull_meV_per_atom": 71, "magnetic_order": "none"}, "notes_on_the_results": {"notes": ["Another cut of this face gives 0.53 J/m², as the mean of its two sides.", "Another cut of this face gives 0.54 J/m²."]}, "run_times": {"this_property": ["The learned potential PET-OMat, first guess at the structure, which DFT may not use (54 atoms): 10 s on 4 vCPUs (AMD EPYC).", "The learned potential PET-OMat, screening and relaxations of candidate slabs, 4 runs: from 2.1 min (at most 112 atoms, 1 face) to 4.6 min (at most 200 atoms, 3 faces) on 16 vCPUs (AMD EPYC), summing to 11 min.", "r²SCAN relaxation in a fixed cell, 6 runs (cell with vacuum): from 61 s (54 atoms, 16 k-points, 7 steps) to 9.3 min (162 atoms, 9 k-points, 10 steps) on 16 vCPUs (AMD EPYC), summing to 22 min.", "r²SCAN single point, 9 runs: from 41 s (54 atoms, 252 k-points) to 7.2 min (162 atoms, 16 k-points, cell with vacuum) on 16 vCPUs, summing to 22 min.", "Together these used 15 vCPU-hours.", "These runs were for 6 cuts of its faces together."]}}